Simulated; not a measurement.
{"fragment": "BH3", "formula": "BH3", "covered_by": "F*, 16 in the cell, or 14.6 a nm²", "face": "Ir(211)", "about": "Part of a network of reactions for the thermal atomic layer deposition of Ir on itself. The slab was cut from the crystal at rev-vdW-DF2's lattice (a = 3.859 Å), and is 8.5 Å thick, with its lowest 50% of atoms held. It has (111) terraces three atoms wide, between (100) steps. In rev-vdW-DF2's tests of this slab with Cl, CO and an adatom, a finer k-mesh than the energies' moved an energy of adsorption by up to 0.008 eV (0.4%), a wider cell (where the site was the same) by 0.009 eV (0.5%), and more held layers by 0.02 eV (1.2%), where the percentages are of those energies' mean size.", "method": "Plane-wave PAW DFT in our DFT code. rev-vdW-DF2 made the structures and vibrations, from starts that learned potentials proposed, and r²SCAN+rVV10, optB88-vdW and RPBE are single points on those structures. optB88-vdW is close kin to rev-vdW-DF2, so their agreement shows little. RPBE has no dispersion, so it binds large fragments too weakly, to the slab and to each other. A star marks what is adsorbed. Energies are electronic, with no zero-point energy unless they say so. PET-MAD ran with D3 dispersion. The slab is Ir72, with its lowest 36 atoms held, in a cell of 1.09 nm² by 25 Å, with a dipole correction. Its k-mesh is 2×2 shifted for structures and 3×3 shifted for energies, which are extrapolated from a Gaussian smearing of 0.2 eV. Each energy had a search for lower electronic states. rev-vdW-DF2's also tested for a magnet, and the other methods have spin only where it found one. In a bond or a structure the slab's atoms are marked (s) and the layer's (l), and z is from the slab's highest atom under the layer alone. Atoms count as bonded within 1.22 times the sum of their covalent radii plus 0.1 Å, and hollows of different stacking aren't told apart. Wavenumbers are with the slab held still, so by the reduced mass the stretch of a bond to one of its atoms is too low, by up to about half where that atom is much the lighter. The layer is held still too, so the stretch of a heavy atom's bond to one of its light atoms can be several times too low. The layer's copies are spectators, and whatever the equation names is added to them. Every structure has that same count, which stay whole on the slab but are arranged anew, and its energy is taken against the layer alone, as its own search arranged it, which needn't be the lowest way. What is added can squeeze the spectators into the rest of a small cell, which can cost more than on a wide face at this coverage. Only a metal atom that is added, bare or in a complex, may bond to spectators, and not if one of its ligands is their like. Any other bond to one counts as another species, and so as another step. Whether such a layer would form, or last at a process's temperature, isn't tested here.", "the_layer_alone_in_rev-vdW-DF2": {"copies_by_their_bonds": {"F to 2 Ir": 10, "F to 1 Ir": 6}}, "known_errors": ["Against 9 binding energies of H, O and small molecules on Ru, Rh and Ir, derived from measurements, the mean absolute error was 0.33 eV (29% of the mean size) in rev-vdW-DF2, 0.49 (43%) in r²SCAN+rVV10, 0.33 (29%) in optB88-vdW and 0.29 (25%) in RPBE. In rev-vdW-DF2, all of them were too strong. RPBE's error is mostly that of NH₃ and two alkanes, which it binds too weakly or not at all. In rev-vdW-DF2, 7 differences between them of over 0.2 eV (0.61 on average) were 25% off, and 100% had the right sign. So rev-vdW-DF2 missed our pass mark (0.2 eV and 25%, with differences under 50% off and 85% right in sign). Trends between faces are barely tested. No measured case had a halogen, a precursor or a large ligand, or was on Mo or a compound.", "That check is of clean faces. Among spectators only two values were checked, water's binding among O on Ru and CO's barrier to burning among O on Rh (with 0.44 of a layer, against the measured 0.5), and the mean absolute error was 0.18 eV (20% of the mean size) in rev-vdW-DF2, 0.33 (37%) in r²SCAN+rVV10, 0.18 (21%) in optB88-vdW and 0.27 (30%) in RPBE. These are too few for a pass.", "A lower arrangement may exist. A fragment that is no step's reactant has seldom had such a start.", "Of 161 random states and tops on covered faces, a search twice as long from another seed found one lower by over 0.1 eV for 29 (18%), by 1.12 eV at most, and only a higher one for 25. It found one for 1 of the 2 that had none.", "In 14 random cases with no spin in the narrower cells, VASP's r²SCAN+rVV10 gave the saddles' heights over their two ends within 0.008 eV of this program's on average (1.0% of their mean size), and 0.04 eV at worst."], "search": "The learned potential PET-MAD relaxed 62 starts, and then 32 changes to the lowest. One more had DFT's state on the clean face, held while the spectators settled. Some were set aside, as it broke up (23 starts); it bonded to a spectator (12 starts); a spectator rose out of contact with the slab (5 starts); it left the surface (1 start). Another learned potential relaxed the lowest again. DFT relaxed 3 of the proposed structures.", "reaction": "BH3(g) → BH3*", "its_energy_eV": {"covered": {"rev-vdW-DF2": -1.71, "r²SCAN+rVV10": -2.32, "optB88-vdW": -1.43, "RPBE": -0.63, "range": "1.69 eV, 111% of their mean size (0.89 eV without RPBE)", "signs": "agree"}, "clean": {"rev-vdW-DF2": -2.45, "r²SCAN+rVV10": -2.79, "optB88-vdW": -2.2, "RPBE": -1.85}}, "rise_from_the_clean_face_eV": {"rev-vdW-DF2": 0.74, "r²SCAN+rVV10": 0.47, "optB88-vdW": 0.77, "RPBE": 1.23, "range": "0.76 eV, 95% of their mean size (0.30 eV without RPBE)", "signs": "agree"}, "in_rev-vdW-DF2": {"bonded": "B to 3 Ir; H to 1 Ir (×2)", "bonded_on_the_clean_face": "B to 3 Ir; H to 1 Ir (×3)", "bonds_to_the_slab_Å": {"B1–Ir(s)": [2.15, 2.18, 2.18], "H2–Ir(s)": [1.67], "H3–Ir(s)": [1.67]}, "own_bonds_Å": {"B1–H2": 1.49, "B1–H3": 1.49, "B1–H4": 1.2}, "bader_charge_e": 0.41, "bader_charges_e": {"B1": 1.05, "H2": -0.1, "H3": -0.1, "H4": -0.43}, "work_function_eV": {"the_layer_alone": 7.88, "with_it": 7.54}, "wavenumbers_cm-1": "357 363 519 594 609 666 686 897 1009 1879 1903 2575", "to_the_nearest_spectators_Å": ["H2–F(l) 2.37", "H3–F(l) 2.37", "B1–F(l) 2.59"], "structure_Å": "B1 0.00 0.00 0.87; H2 -1.44 0.34 0.73; H3 0.62 -1.34 0.73; H4 -0.08 -0.10 2.06; Ir(s) -1.09 0.84 -0.82; Ir(s) 1.04 -0.90 -0.82; Ir(s) 1.27 1.55 0.10; F(l) -3.71 -0.30 0.50; F(l) 0.45 -3.69 0.50; F(l) -1.63 -1.99 0.53"}, "doubts": ["Some of these results are doubtful; see the notes after them."], "notes_on_the_results": {"doubts": ["In rev-vdW-DF2 2 of 3 starts of BH3* on the clean face didn't stay as they were. The lowest of those became BH* + 2 H*, 1.56 eV below the given state, which may be short-lived."]}, "run_times": ["a search for a fragment's layers with the learned potential PET-MAD (98 atoms): 3,313 s on 16 vCPUs (AMD EPYC).", "anneals by molecular dynamics, and relaxations with a learned potential, and not DFT (88 atoms): 56 s on one shared H100.", "relaxations with a learned potential, and not DFT, 2 runs (88 to 92 atoms): 1 s each on one shared H100.", "rev-vdW-DF2 relaxation of a slab in our DFT code, 8 runs (88 to 92 atoms): 73 to 440 s each on 16 vCPUs (AMD EPYC, Intel Xeon).", "rev-vdW-DF2 single point on a slab in our DFT code, with a search for lower electronic states, 3 runs (88 to 92 atoms): 56 to 1,370 s each on 16 vCPUs (AMD EPYC, Intel Xeon).", "a search for a fragment's poses with the learned potential PET-MAD (76 atoms): 160 s on 16 vCPUs (AMD EPYC).", "a search for a fragment's poses among spectators with the learned potential PET-MAD (92 atoms): 800 s on 16 vCPUs (AMD EPYC).", "a search for spectators' places around a held fragment with the learned potential PET-MAD (92 atoms): 184 s on 16 vCPUs (AMD EPYC).", "r²SCAN+rVV10 single point on a slab in our DFT code, with a search for lower electronic states, 2 runs (88 to 92 atoms): 198 to 278 s each on 16 vCPUs (AMD EPYC).", "optB88-vdW single point on a slab in our DFT code, with a search for lower electronic states, 2 runs (88 to 92 atoms): 88 to 119 s each on 16 vCPUs (AMD EPYC, Intel Xeon).", "RPBE single point on a slab in our DFT code, with a search for lower electronic states, 2 runs (88 to 92 atoms): 63 to 194 s each on 16 vCPUs (AMD EPYC, Intel Xeon).", "rev-vdW-DF2 force constants of an adsorbate by finite differences in our DFT code (92 atoms): 630 s on 16 vCPUs (Intel Xeon)."]}